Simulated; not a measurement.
{"material": "amorphous SiO₂/largely crystalline HfO₂ with an oxide layer of 75% P and 25% Dy", "family": "dipole layers between amorphous silica and largely crystalline hafnia", "design": {"dopant": "Dy", "codopant": "P", "share": 75}, "added_cations_1e14_per_cm2": {"Dy": 1.81, "P": 5.44}, "method": "Learned potentials made this structure. NEP89 quenched the two films, and PET-MAD relaxed them, and then, with every mass set to 25 u, melted the middle of the stack at 5000 K, held it at 3200 K for 4.5 ps, cooled it to 1400 K in 9 ps and then to 100 K, and relaxed it. r²SCAN in our DFT code at 500 eV (PAW, Γ point, dipole correction) then relaxed it for up to 12 steps, towards 0.12 eV/Å. Atoms tagged 0 stayed where the potentials put them, and those tagged 2 moved as one body. The undoped stacks' and crystalline oxides' values were calculated beforehand in our DFT code, with the same PAW files. A threshold shift is the vacuum step of a blank, which is the same stack with a layer of HfO₂, less this stack's. The learned potential is poor for open 4f shells, so it melted Y in place of Dy, and only the DFT relaxation tells the two apart. There Dy is trivalent, with its 4f electrons held in the core, so their levels are left out of the gap. In trials with P alone, no chain of bonds joined the silica to the hafnia in 3 of 16 cells. The shift of such a cell is that of two separate faces with the oxide between them, and not of a bonded gate stack.", "check_against_measurements": "This method missed its check: for six elements, differences between mean shifts were 0.32 V off, where 0.25 was allowed and predicting no change gives 0.44. That supports a large change's direction, and not its size. The other quantities are unchecked. Measured with Dy alone, in other stacks: about −0.25 V from a 1 nm cap, of which an unknown share reached the interface (Van Elshocht et al., Journal of Vacuum Science and Technology B 27, 209, 2009). No measured shift was compared for P.", "limits": "There is no silicon channel, gate metal or fixed charge, and the layer was put at the interface by hand. The potentials have no explicit long-range electrostatics. PET-MAD's energies favour large dipoles more than r²SCAN's do, so it probably exaggerates differences between layers. The slab's free faces can set its gap. The melt's height is fixed by an assumed volume for each oxide, which the added thickness mostly repeats.", "note": "This is one small glass. Its step scatters from glass to glass by 0.6 to 1.2 V, depending on the layer, so only the mean of many is a prediction. A state's shares are as our DFT code divides it among the atoms, and another division would give other shares.", "caution": "Some of these results are doubtful; see the notes after them.", "zero_of_the_shifts": "The blank only adds HfO₂ to HfO₂, which should shift nothing, yet its vacuum step lies 0.26 ± 0.05 V from that of the stack with no layer, for an unknown cause. So the zero of these shifts is unsure by about that much, and those from the blank were mostly more negative than the measured ones.", "threshold_shift_of_all_cells_V": {"mean": -0.463, "standard_error": 0.103, "cells": 126, "mean_from_the_stack_with_no_layer": -0.189}, "r2SCAN": {"vacuum_step_hafnia_less_silica_eV": 0.658, "slab_gap_eV": 3.545, "highest_filled_state_shares": {"O": 0.96, "Si": 0.0, "Hf": 0.04, "P": 0.0, "Dy": 0.0}, "lowest_empty_state_shares": {"O": 0.69, "Si": 0.26, "Hf": 0.04, "P": 0.0, "Dy": 0.01}, "threshold_shift_V": -1.432, "largest_force_left_eV_per_angstrom": 0.238, "dopants": {"Dy": {"effective_coordination_number": 5.15, "oxygen_bond_angstrom": 2.261, "share_of_its_oxygens_on_Si": 0.18, "share_of_its_oxygens_on_Hf": 0.45}, "P": {"effective_coordination_number": 3.94, "oxygen_bond_angstrom": 1.537, "share_of_its_oxygens_on_Si": 0.12, "share_of_its_oxygens_on_Hf": 0.71}}, "Si_O_Si_bridges": 46, "oxygens_on_one_Si": 4, "O_O_bonds": 0}, "structure_from_the_learned_potentials": {"cell_angstrom": [10.5, 10.5, 30.0], "elements": "O O O O O O Si O O O O Si O Si O O O O O O Si Si O O O Si O O Si Si O O Si O O O Si Si O O O Si O Si O Si O O O O O Si Si Si O O Si Si O Si O Si O Si O O O Si O O O Si O O O Hf O O O Hf Hf Hf O O O Hf Hf O O O O O O O O O O O Hf O O Hf O Hf O Hf O O Hf Hf O O Hf O O Hf Hf Hf O O O O O Hf Hf Hf O O O O O O Hf O O O Hf Hf O O Hf Hf O O O P O P O O O P Dy O O O O P O O O O Dy O O P O O P O", "tags": "10001101011011010100010001101011110100110100101110011000110110110010001012112222121121221212222111111221211221212112211222212111121221121112221211111111111111111111111111", "positions_angstrom": [[0.817, 5.428, 12.819], [0.661, 9.747, 8.126], [6.392, 0.08, 5.861], [7.056, 6.276, 7.751], [9.354, 1.153, 11.748], [6.633, 4.511, 9.701], [3.548, 4.322, 8.373], [1.446, 0.484, 12.482], [1.014, 5.761, 5.503], [1.71, 9.178, 10.496], [5.38, 7.53, 13.377], [2.032, 4.522, 5.802], [3.731, 6.957, 11.485], [6.736, 9.332, 9.975], [0.21, 8.219, 6.008], [8.661, 2.136, 9.425], [8.786, 9.761, 6.851], [3.831, 5.369, 9.541], [6.623, 9.384, 8.275], [3.448, 2.837, 9.02], [7.683, 5.137, 8.682], [4.641, 8.172, 12.121], [4.848, 4.446, 7.404], [6.923, 8.059, 5.926], [3.56, 4.6, 5.15], [10.379, 6.136, 9.504], [5.388, 4.861, 11.848], [0.083, 6.417, 7.914], [1.552, 10.291, 9.337], [8.781, 2.547, 7.875], [7.83, 8.216, 10.478], [2.905, 4.4, 11.746], [1.968, 9.438, 12.057], [3.5, 9.339, 12.539], [0.452, 0.403, 5.748], [0.72, 2.983, 11.872], [10.4, 6.648, 6.304], [6.131, 1.59, 6.428], [0.887, 5.016, 10.135], [9.002, 7.802, 12.904], [1.228, 3.154, 5.353], [1.316, 4.448, 11.601], [7.602, 1.926, 6.988], [0.953, 1.858, 6.314], [10.186, 7.22, 10.713], [5.069, 4.354, 5.797], [8.85, 5.66, 9.62], [5.419, 8.872, 10.829], [7.405, 2.97, 11.597], [2.431, 1.623, 6.924], [10.278, 2.245, 7.368], [0.436, 1.441, 11.542], [8.066, 1.644, 10.845], [3.51, 1.493, 8.116], [5.62, 2.829, 5.477], [5.017, 1.381, 7.582], [8.666, 7.175, 11.417], [6.89, 4.515, 11.318], [8.871, 6.285, 5.818], [4.016, 5.414, 11.144], [0.846, 1.088, 10.017], [7.275, 6.494, 6.159], [7.842, 5.766, 11.828], [10.291, 8.103, 13.809], [2.263, 4.556, 7.414], [8.531, 4.134, 7.743], [7.135, 0.344, 10.528], [10.399, 9.663, 6.68], [6.222, 5.468, 5.404], [3.064, 0.186, 8.925], [1.086, 8.462, 12.944], [7.186, 9.444, 6.74], [7.105, 5.615, 16.104], [4.001, 10.225, 24.838], [4.309, 5.104, 17.152], [8.953, 5.417, 20.249], [9.238, 2.578, 22.836], [7.497, 7.785, 24.792], [7.503, 10.227, 24.84], [5.748, 3.826, 24.42], [5.806, 2.785, 20.773], [7.5, 1.167, 23.315], [8.681, 0.961, 19.002], [7.285, 1.366, 21.254], [3.999, 2.532, 24.787], [0.303, 10.378, 19.159], [4.004, 6.412, 23.314], [9.25, 0.048, 23.026], [10.07, 6.609, 18.925], [3.998, 4.975, 24.846], [0.338, 1.23, 20.803], [2.244, 2.572, 22.835], [0.504, 4.972, 24.85], [9.245, 7.826, 22.834], [5.752, 0.049, 23.023], [0.999, 1.705, 15.448], [2.217, 10.308, 19.205], [4.701, 1.358, 13.969], [1.52, 2.819, 19.486], [7.579, 6.604, 21.126], [10.238, 3.784, 20.16], [5.753, 9.077, 24.412], [5.746, 2.575, 22.832], [3.925, 6.08, 18.962], [7.498, 4.977, 24.85], [8.995, 2.188, 20.648], [7.649, 3.8, 20.482], [0.494, 2.53, 24.79], [9.247, 3.827, 24.424], [5.85, 7.722, 20.776], [5.752, 5.296, 23.03], [4.679, 4.162, 19.609], [7.5, 6.415, 23.32], [4.291, 6.567, 20.992], [7.37, 9.11, 18.391], [2.254, 9.074, 24.413], [0.504, 6.409, 23.317], [7.15, 7.398, 17.471], [1.55, 4.088, 18.008], [2.26, 7.821, 22.828], [7.493, 2.534, 24.793], [4.007, 7.783, 24.786], [9.252, 5.3, 23.038], [4.066, 0.34, 19.521], [4.0, 1.163, 23.312], [0.469, 3.155, 16.593], [0.216, 6.304, 21.168], [5.784, 6.896, 18.883], [4.182, 1.522, 21.145], [0.509, 7.78, 24.784], [5.507, 7.943, 16.288], [2.252, 5.294, 23.028], [9.251, 9.078, 24.418], [3.542, 7.868, 17.791], [8.058, 5.593, 18.272], [0.502, 10.221, 24.843], [7.104, 0.479, 17.837], [4.703, 3.198, 17.712], [3.259, 2.148, 18.654], [2.248, 0.046, 23.024], [0.499, 1.162, 23.317], [2.25, 3.826, 24.42], [0.429, 8.592, 20.122], [5.753, 7.824, 22.828], [5.781, 1.642, 18.991], [9.35, 9.42, 16.197], [5.976, 1.703, 16.21], [5.074, 2.309, 15.089], [2.032, 6.642, 19.492], [2.766, 6.07, 14.378], [6.774, 3.59, 17.637], [4.295, 8.81, 16.872], [4.98, 5.935, 14.932], [8.353, 0.079, 16.214], [0.503, 1.78, 18.191], [8.652, 8.058, 16.233], [5.511, 3.719, 14.697], [0.652, 7.102, 19.899], [0.324, 6.845, 14.722], [3.431, 9.368, 15.754], [4.929, 10.017, 17.64], [5.133, 9.453, 20.379], [2.678, 0.687, 14.749], [0.963, 4.502, 15.138], [10.09, 9.398, 14.802], [7.748, 4.594, 17.097], [3.709, 2.466, 15.913], [9.016, 3.896, 16.616], [1.312, 5.696, 14.304], [10.384, 9.562, 17.301]]}, "structure_after_r2SCAN": {"cell_angstrom": [10.5, 10.5, 30.0], "elements": "O O O O O O Si O O O O Si O Si O O O O O O Si Si O O O Si O O Si Si O O Si O O O Si Si O O O Si O Si O Si O O O O O Si Si Si O O Si Si O Si O Si O Si O O O Si O O O Si O O O Hf O O O Hf Hf Hf O O O Hf Hf O O O O O O O O O O O Hf O O Hf O Hf O Hf O O Hf Hf O O Hf O O Hf Hf Hf O O O O O Hf Hf Hf O O O O O O Hf O O O Hf Hf O O Hf Hf O O O P O P O O O P Dy O O O O P O O O O Dy O O P O O P O", "tags": "10001101011011010100010001101011110100110100101110011000110110110010001012112222121121221212222111111221211221212112211222212111121221121112221211111111111111111111111111", "positions_angstrom": [[0.59, 5.473, 12.929], [0.661, 9.747, 8.126], [6.392, 0.08, 5.861], [7.056, 6.276, 7.751], [9.322, 1.232, 11.703], [6.601, 4.528, 9.671], [3.548, 4.322, 8.373], [1.355, 0.652, 12.457], [1.014, 5.761, 5.503], [1.579, 9.284, 10.525], [5.336, 7.692, 13.198], [2.032, 4.522, 5.802], [3.672, 7.057, 11.354], [6.663, 9.39, 9.946], [0.21, 8.219, 6.008], [8.631, 2.161, 9.418], [8.786, 9.761, 6.851], [3.762, 5.368, 9.539], [6.623, 9.384, 8.275], [3.448, 2.837, 9.02], [7.683, 5.137, 8.682], [4.531, 8.307, 11.986], [4.848, 4.446, 7.404], [6.923, 8.059, 5.926], [3.56, 4.6, 5.15], [10.338, 6.206, 9.518], [5.32, 4.931, 11.783], [0.083, 6.417, 7.914], [1.528, 10.35, 9.336], [8.781, 2.547, 7.875], [7.668, 8.199, 10.41], [2.814, 4.587, 11.866], [1.856, 9.581, 12.084], [3.392, 9.415, 12.433], [0.452, 0.403, 5.748], [0.648, 3.105, 11.831], [10.4, 6.648, 6.304], [6.131, 1.59, 6.428], [0.885, 5.175, 10.208], [8.79, 7.975, 12.82], [1.228, 3.154, 5.353], [1.226, 4.599, 11.693], [7.602, 1.926, 6.988], [0.953, 1.858, 6.314], [10.05, 7.328, 10.667], [5.069, 4.354, 5.797], [8.86, 5.605, 9.626], [5.282, 9.021, 10.698], [7.332, 3.009, 11.575], [2.431, 1.623, 6.924], [10.278, 2.245, 7.368], [0.386, 1.568, 11.463], [8.009, 1.691, 10.836], [3.51, 1.493, 8.116], [5.62, 2.829, 5.477], [5.017, 1.381, 7.582], [8.535, 7.242, 11.39], [6.818, 4.558, 11.294], [8.871, 6.285, 5.818], [3.94, 5.496, 11.136], [0.843, 1.199, 9.95], [7.275, 6.494, 6.159], [7.776, 5.805, 11.796], [10.022, 8.382, 13.754], [2.263, 4.556, 7.414], [8.531, 4.134, 7.743], [7.106, 0.379, 10.512], [10.399, 9.663, 6.68], [6.222, 5.468, 5.404], [3.064, 0.186, 8.925], [0.846, 8.697, 12.921], [7.186, 9.444, 6.74], [6.66, 6.044, 15.866], [3.168, 10.748, 24.457], [3.682, 5.596, 16.821], [8.231, 5.924, 20.074], [8.404, 3.102, 22.455], [6.664, 8.308, 24.411], [6.67, 10.751, 24.459], [4.916, 4.349, 24.039], [5.114, 3.261, 20.44], [6.667, 1.691, 22.934], [8.074, 1.521, 18.608], [6.558, 1.86, 20.864], [3.166, 3.055, 24.406], [-0.358, 10.985, 18.902], [3.17, 6.935, 22.933], [8.417, 0.571, 22.645], [9.122, 7.292, 18.695], [3.165, 5.498, 24.465], [-0.358, 1.75, 20.664], [1.41, 3.095, 22.454], [-0.329, 5.495, 24.469], [8.412, 8.349, 22.454], [4.919, 0.572, 22.642], [0.573, 2.4, 15.646], [1.534, 10.748, 18.85], [4.002, 1.838, 13.661], [1.134, 3.341, 19.749], [6.733, 7.093, 20.773], [9.586, 4.33, 20.039], [4.92, 9.6, 24.031], [4.913, 3.099, 22.451], [2.931, 6.575, 18.582], [6.666, 5.5, 24.469], [8.31, 2.722, 20.309], [6.93, 4.294, 20.21], [-0.339, 3.053, 24.41], [8.414, 4.35, 24.044], [4.982, 8.164, 20.393], [4.919, 5.82, 22.649], [4.02, 4.669, 19.369], [6.667, 6.938, 22.939], [3.36, 7.063, 20.564], [6.656, 9.643, 18.017], [1.421, 9.597, 24.032], [-0.329, 6.932, 22.937], [6.503, 7.846, 17.292], [1.292, 4.856, 18.391], [1.426, 8.344, 22.447], [6.66, 3.057, 24.412], [3.174, 8.306, 24.405], [8.419, 5.823, 22.657], [3.375, 0.817, 19.096], [3.167, 1.686, 22.932], [0.111, 3.84, 16.82], [-0.486, 6.894, 20.819], [4.957, 7.382, 18.514], [3.271, 2.121, 20.714], [-0.324, 8.303, 24.404], [4.932, 8.377, 15.982], [1.419, 5.817, 22.647], [8.418, 9.602, 24.037], [2.826, 8.27, 17.311], [7.261, 5.95, 18.143], [-0.331, 10.744, 24.462], [6.532, 1.014, 17.405], [4.031, 3.776, 17.541], [2.538, 2.663, 18.328], [1.415, 0.569, 22.643], [-0.334, 1.685, 22.936], [1.417, 4.349, 24.039], [-0.519, 9.271, 19.951], [4.92, 8.348, 22.447], [5.097, 2.116, 18.592], [8.845, 9.771, 16.009], [5.771, 1.809, 15.53], [4.693, 2.593, 14.788], [1.139, 7.559, 19.032], [2.505, 6.591, 14.148], [6.2, 3.903, 17.16], [3.667, 9.216, 16.475], [4.656, 6.246, 14.744], [7.9, 0.45, 15.912], [-0.017, 2.532, 18.324], [8.124, 8.43, 16.067], [5.056, 4.042, 14.475], [-0.23, 7.818, 19.588], [0.021, 7.124, 14.67], [2.849, 9.774, 15.318], [4.202, 10.451, 17.265], [4.363, 9.948, 20.057], [2.108, 1.252, 14.737], [0.995, 5.039, 15.404], [9.701, 9.692, 14.664], [7.204, 5.01, 16.898], [3.481, 2.675, 15.839], [8.608, 4.454, 16.602], [1.116, 6.06, 14.32], [9.854, 9.997, 17.123]]}, "notes_on_the_results": {"known_limit": "Where our DFT code holds a lanthanide's 4f shell in the core, it uses pslibrary's PAW files with an added f projector. That projector was set by agreement with VASP, so a repeat in VASP isn't wholly independent. "}, "run_times": ["melt and quench of 2 cells with the learned potential PET-MAD, 64 runs (170 atoms): 3,767 to 6,128 s each on 4 vCPUs (AMD EPYC).", "r²SCAN relaxation in our DFT code, 128 runs (170 atoms): 126 to 942 s each on 16 vCPUs (AMD EPYC, Intel Xeon).", "HSE06 single point in our DFT code, 4 runs (170 atoms): 458 to 932 s each on 16 vCPUs (AMD EPYC, Intel Xeon)."]}